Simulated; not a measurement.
{"formula": "C15H14O2", "space_group": "P-1", "property": "Bader charges", "method": {"name": "r²SCAN+rVV10, with Bader's analysis of the density", "program": "our DFT code", "known_error": "In our tests on over 100 crystals, our DFT code's and VASP's mean charges of an element differed by 0.01 e in the median, and by about 0.3 e at most, in perchlorates, where our DFT code's match a calculation with all the electrons."}, "notes": ["Sites are numbered by element in the order of the structure's list, and are given only where an element's atoms differ by 0.05 e or more.", "A Bader charge is not an oxidation state: in a salt it's usually smaller, and in an alloy it also counts how the atoms share the space.", "Our own script averages the atoms' charges, and gives any maximum of the density on a bond between two like atoms of a non-metal or metalloid to those atoms.", "The remaining notes are on the crystal's structure and ground state.", "In a crystal of molecules, the gap in r²SCAN+rVV10 was typically 35 to 45% narrower than by G₀W₀ in our tests."], "structure": {"cell": {"a": 7.17, "b": 7.167, "c": 10.8, "alpha": 88.21, "beta": 88.1, "gamma": 82.3}, "sites": [["C", "2i", 0.0645, 0.0978, 0.1924], ["C", "2i", 0.0592, 0.1954, 0.0783], ["C", "2i", 0.0891, 0.8845, 0.7252], ["C", "2i", 0.1085, 0.693, 0.9532], ["C", "2i", 0.0876, 0.6137, 0.3008], ["C", "2i", 0.2293, 0.179, -0.0069], ["C", "2i", 0.2558, 0.7713, 0.7573], ["C", "2i", 0.2647, 0.6789, 0.8732], ["C", "2i", 0.2559, 0.6736, 0.3592], ["C", "2i", 0.2617, 0.6927, 0.4859], ["C", "2i", 0.4211, 0.7408, 0.5435], ["C", "2i", 0.4285, 0.7569, 0.6773], ["C", "2i", 0.4144, 0.7106, 0.2873], ["C", "2i", 0.4174, 0.2335, 0.531], ["C", "2i", 0.4255, 0.2432, 0.6597], ["H", "2i", -0.0218, 0.5942, 0.3706], ["H", "2i", 0.0274, 0.7198, 0.2331], ["H", "2i", 0.0813, 0.9622, 0.6372], ["H", "2i", 0.1158, 0.6152, 0.041], ["H", "2i", 0.1251, 0.4815, 0.2523], ["H", "2i", 0.1408, 0.6654, 0.5431], ["H", "2i", 0.193, 0.0097, 0.218], ["H", "2i", 0.2201, 0.2951, 0.9248], ["H", "2i", 0.2434, 0.0474, 0.9428], ["H", "2i", 0.279, 0.2101, 0.3902], ["H", "2i", 0.3035, 0.2172, 0.7161], ["H", "2i", 0.3567, 0.1784, 0.046], ["H", "2i", 0.3952, 0.5939, 0.8986], ["H", "2i", 0.4121, 0.7006, 0.1871], ["O", "2i", 0.2569, 0.199, 0.4818], ["O", "2i", 0.4181, 0.2404, 0.2721]], "relaxed_in": "r²SCAN+rVV10", "starting_structure": "a measured one from the Crystallography Open Database"}, "values": {"mean_charges_e": {"C": 0.08, "H": 0.09, "O": -1.2}, "charges_of_unlike_sites_e": {"C1": -0.03, "C2": -0.01, "C3": -0.05, "C4": -0.04, "C5": -0.02, "C6": -0.03, "C7": -0.04, "C8": -0.05, "C9": 0.02, "C10": -0.03, "C11": -0.02, "C12": 0.93, "C13": -0.05, "C14": 0.59, "C15": -0.02, "H1": 0.03, "H2": 0.01, "H3": 0.08, "H4": 0.05, "H5": 0.04, "H6": 0.06, "H7": 0.07, "H8": 0.01, "H9": 0.05, "H10": 0.64, "H11": 0.06, "H12": 0.05, "H13": 0.05, "H14": 0.04}, "mean_basin_volumes_Å3": {"C": 10.1, "H": 6.2, "O": 16.6}}, "ground_state": {"method": "r²SCAN+rVV10", "program": "our DFT code", "energy_above_hull_meV_per_atom": 152, "magnetic_order": "none"}, "notes_on_the_results": {"notes": ["The remaining notes are on the crystal's structure and ground state.", "Its volume ends 9% smaller than in the measured structure from which it began. The calculation leaves out thermal and zero-point expansion."]}, "run_times": {"this_property": ["Our DFT code, r²SCAN+rVV10 single point with Bader charges (62 atoms, 80 k-points): 33 s on 16 vCPUs (AMD EPYC)."]}}